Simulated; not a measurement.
{"material": "amorphous SiO₂/largely crystalline HfO₂ with an oxide layer of 75% Dy and 25% Na", "family": "dipole layers between amorphous silica and largely crystalline hafnia", "design": {"dopant": "Na", "codopant": "Dy", "share": 75}, "added_cations_1e14_per_cm2": {"Dy": 5.44, "Na": 1.81}, "method": "Learned potentials made this structure. NEP89 quenched the two films, and PET-MAD relaxed them, and then, with every mass set to 25 u, melted the middle of the stack at 5000 K, held it at 3200 K for 4.5 ps, cooled it to 1400 K in 9 ps and then to 100 K, and relaxed it. r²SCAN in our DFT code at 500 eV (PAW, Γ point, dipole correction) then relaxed it for up to 12 steps, towards 0.12 eV/Å. Atoms tagged 0 stayed where the potentials put them, and those tagged 2 moved as one body. The undoped stacks' and crystalline oxides' values were calculated beforehand in our DFT code, with the same PAW files. A threshold shift is the vacuum step of a blank, which is the same stack with a layer of HfO₂, less this stack's. The learned potential is poor for open 4f shells, so it melted Y in place of Dy, and only the DFT relaxation tells the two apart. There Dy is trivalent, with its 4f electrons held in the core, so their levels are left out of the gap.", "check_against_measurements": "This method missed its check: for six elements, differences between mean shifts were 0.32 V off, where 0.25 was allowed and predicting no change gives 0.44. That supports a large change's direction, and not its size. The other quantities are unchecked. Measured with Dy alone, in other stacks: about −0.25 V from a 1 nm cap, of which an unknown share reached the interface (Van Elshocht et al., Journal of Vacuum Science and Technology B 27, 209, 2009). No measured shift was compared for Na.", "limits": "There is no silicon channel, gate metal or fixed charge, and the layer was put at the interface by hand. The potentials have no explicit long-range electrostatics. PET-MAD's energies favour large dipoles more than r²SCAN's do, so it probably exaggerates differences between layers. The slab's free faces can set its gap. The melt's height is fixed by an assumed volume for each oxide, which the added thickness mostly repeats.", "note": "This is one small glass. Its step scatters from glass to glass by 0.6 to 1.2 V, depending on the layer, so only the mean of many is a prediction. A state's shares are as our DFT code divides it among the atoms, and another division would give other shares.", "caution": "Some of these results are doubtful; see the notes after them.", "zero_of_the_shifts": "The blank only adds HfO₂ to HfO₂, which should shift nothing, yet its vacuum step lies 0.26 ± 0.05 V from that of the stack with no layer, for an unknown cause. So the zero of these shifts is unsure by about that much, and those from the blank were mostly more negative than the measured ones.", "threshold_shift_of_all_cells_V": {"mean": -0.84, "standard_error": 0.089, "cells": 127, "mean_from_the_stack_with_no_layer": -0.579}, "r2SCAN": {"vacuum_step_hafnia_less_silica_eV": -0.996, "slab_gap_eV": 4.355, "highest_filled_state_shares": {"O": 0.96, "Si": 0.0, "Hf": 0.04, "Dy": 0.0, "Na": 0.0}, "lowest_empty_state_shares": {"O": 0.39, "Si": 0.0, "Hf": 0.6, "Dy": 0.01, "Na": 0.0}, "threshold_shift_V": -0.828, "largest_force_left_eV_per_angstrom": 0.107, "dopants": {"Dy": {"effective_coordination_number": 5.28, "oxygen_bond_angstrom": 2.249, "share_of_its_oxygens_on_Si": 0.5, "share_of_its_oxygens_on_Hf": 0.58}, "Na": {"effective_coordination_number": 5.16, "oxygen_bond_angstrom": 2.536, "share_of_its_oxygens_on_Si": 0.64, "share_of_its_oxygens_on_Hf": 0.36}}, "Si_O_Si_bridges": 42, "oxygens_on_one_Si": 12, "O_O_bonds": 0}, "structure_from_the_learned_potentials": {"cell_angstrom": [10.5, 10.5, 29.0], "elements": "O Si O O O O O O Si Si O O O Si O O O Si O O Si O O O Si Si O Si Si Si Si O O O O O O Si Si O Si O Si O O O O O Si Si O O O Si O O O Si O O Si O Si O O Si Si O O O O O Hf O O O Hf O O O O O O O O O Hf O Hf O O O O O O O Hf O O O O O Hf O Hf O O O Hf O Hf Hf Hf O O O Hf O Hf Hf O O O Hf Hf O Hf O Hf O O Hf O O O Hf O Hf Hf Hf O Hf O O O O Dy O O O O Na Dy O Na Dy Dy O Dy O O Dy", "tags": "110000110001111101010001101100011000100010010101110001001001010101101000212111222211222212122122111221111212222212121111211221222122111112122111111111111111111111", "positions_angstrom": [[3.059, 6.454, 11.464], [0.684, 1.302, 9.515], [7.84, 9.416, 5.899], [8.157, 5.403, 7.689], [1.144, 0.239, 6.146], [3.814, 4.537, 5.887], [8.714, 8.33, 12.945], [7.112, 0.882, 9.841], [5.002, 1.686, 6.422], [2.759, 5.348, 6.849], [5.724, 2.92, 5.676], [4.253, 2.001, 12.382], [4.616, 0.468, 10.125], [4.456, 0.502, 11.8], [0.485, 7.109, 12.036], [1.659, 5.146, 13.285], [7.448, 3.324, 9.197], [1.912, 6.625, 12.579], [1.737, 1.59, 8.268], [3.188, 10.078, 12.223], [8.158, 5.497, 6.061], [0.932, 2.723, 5.948], [3.029, 6.828, 6.268], [9.436, 4.73, 10.105], [3.197, 7.693, 15.093], [9.995, 9.21, 8.952], [9.738, 8.682, 10.45], [10.025, 3.489, 11.01], [6.322, 9.556, 6.466], [4.019, 7.942, 6.884], [8.679, 4.283, 8.739], [5.067, 5.431, 10.285], [2.43, 7.66, 13.697], [1.177, 5.092, 6.748], [6.14, 9.698, 8.083], [0.122, 8.522, 5.903], [1.622, 1.578, 13.028], [4.744, 5.787, 8.746], [5.435, 4.437, 6.13], [9.903, 0.354, 9.001], [0.138, 4.701, 13.842], [5.652, 0.36, 5.805], [0.051, 3.935, 6.526], [6.766, 2.832, 11.753], [9.838, 3.474, 7.921], [4.485, 5.0, 13.11], [8.956, 8.503, 7.939], [1.454, 0.404, 10.589], [1.658, 0.219, 12.206], [7.534, 2.314, 10.483], [4.578, 7.365, 8.32], [5.369, 8.294, 6.052], [9.338, 4.465, 5.572], [10.053, 8.464, 12.047], [8.583, 6.984, 5.661], [2.973, 9.179, 6.793], [0.813, 2.834, 10.227], [1.333, 9.26, 6.75], [5.412, 1.902, 7.967], [5.626, 7.173, 12.177], [9.041, 8.372, 6.317], [5.8, 0.003, 12.598], [1.845, 1.586, 6.649], [0.511, 9.649, 12.641], [5.596, 4.886, 7.693], [4.617, 5.99, 11.821], [5.797, 0.57, 8.983], [3.397, 1.702, 6.239], [2.805, 9.098, 15.834], [3.217, 5.222, 8.432], [0.969, 8.95, 8.307], [6.674, 5.241, 5.432], [6.519, 7.648, 23.142], [0.556, 3.542, 14.878], [10.476, 5.909, 23.515], [1.226, 5.98, 19.584], [5.13, 9.335, 16.71], [1.299, 2.129, 19.227], [2.418, 9.405, 23.563], [5.222, 9.396, 23.512], [2.736, 4.15, 21.739], [0.017, 4.161, 21.552], [0.314, 0.982, 17.014], [3.827, 0.319, 17.661], [2.418, 5.899, 23.556], [7.992, 0.651, 21.751], [6.518, 0.648, 23.139], [7.664, 9.401, 23.568], [0.319, 4.062, 19.46], [0.023, 0.652, 21.555], [4.161, 7.638, 17.774], [10.468, 2.412, 23.506], [2.742, 0.65, 21.747], [7.128, 8.883, 15.561], [5.273, 7.642, 21.554], [7.995, 7.655, 21.758], [1.132, 9.554, 16.887], [6.651, 3.503, 18.359], [4.342, 4.642, 17.552], [5.265, 4.147, 21.546], [2.412, 2.404, 23.557], [3.931, 9.417, 19.988], [2.938, 0.641, 19.391], [1.311, 10.031, 18.874], [0.951, 2.86, 16.672], [0.025, 7.666, 21.563], [1.729, 4.308, 17.832], [7.989, 4.156, 21.745], [3.856, 5.899, 22.029], [7.659, 2.401, 23.557], [9.107, 5.905, 22.042], [1.268, 4.153, 23.135], [2.655, 6.108, 18.052], [5.271, 0.644, 21.551], [1.168, 7.681, 17.731], [5.221, 5.892, 23.507], [5.261, 7.732, 19.422], [8.405, 0.694, 18.048], [10.268, 7.446, 19.309], [7.997, 5.136, 18.098], [5.217, 2.4, 23.504], [6.225, 9.089, 18.331], [2.97, 6.284, 15.878], [1.274, 7.655, 23.145], [1.269, 0.654, 23.14], [3.913, 5.982, 19.837], [3.858, 9.4, 22.034], [7.664, 5.898, 23.566], [9.102, 2.405, 22.032], [6.449, 6.021, 19.246], [10.474, 9.413, 23.526], [3.852, 2.401, 22.028], [4.12, 2.417, 19.707], [7.198, 5.689, 16.294], [9.442, 9.326, 19.887], [8.168, 0.115, 16.171], [9.346, 2.48, 19.997], [6.514, 4.149, 23.134], [10.048, 0.76, 19.196], [9.111, 9.405, 22.046], [2.743, 7.653, 21.75], [5.19, 4.317, 19.39], [9.01, 6.975, 17.797], [9.226, 5.684, 19.901], [9.686, 3.958, 17.764], [5.172, 3.257, 15.031], [8.78, 7.29, 15.671], [4.842, 7.87, 15.004], [9.836, 9.233, 16.082], [5.977, 0.611, 16.173], [9.822, 5.871, 14.494], [3.315, 2.978, 9.756], [4.708, 2.303, 16.937], [8.174, 1.326, 14.697], [6.726, 0.632, 19.608], [6.41, 2.01, 13.663], [5.152, 5.402, 15.522], [2.746, 2.427, 15.948], [6.569, 8.626, 13.316], [9.095, 2.164, 10.91], [10.038, 4.006, 12.51], [2.95, 3.116, 13.788]]}, "structure_after_r2SCAN": {"cell_angstrom": [10.5, 10.5, 29.0], "elements": "O Si O O O O O O Si Si O O O Si O O O Si O O Si O O O Si Si O Si Si Si Si O O O O O O Si Si O Si O Si O O O O O Si Si O O O Si O O O Si O O Si O Si O O Si Si O O O O O Hf O O O Hf O O O O O O O O O Hf O Hf O O O O O O O Hf O O O O O Hf O Hf O O O Hf O Hf Hf Hf O O O Hf O Hf Hf O O O Hf Hf O Hf O Hf O O Hf O O O Hf O Hf Hf Hf O Hf O O O O Dy O O O O Na Dy O Na Dy Dy O Dy O O Dy", "tags": "110000110001111101010001101100011000100010010101110001001001010101101000212111222211222212122122111221111212222212121111211221222122111112122111111111111111111111", "positions_angstrom": [[3.227, 6.472, 11.22], [0.7, 1.281, 9.517], [7.84, 9.416, 5.899], [8.157, 5.403, 7.689], [1.144, 0.239, 6.146], [3.814, 4.537, 5.887], [8.853, 8.095, 12.908], [7.073, 0.887, 9.849], [5.002, 1.686, 6.422], [2.759, 5.348, 6.849], [5.724, 2.92, 5.676], [4.197, 1.979, 12.081], [4.575, 0.348, 10.011], [4.445, 0.442, 11.665], [0.61, 7.022, 11.739], [1.822, 5.005, 12.866], [7.448, 3.324, 9.197], [2.037, 6.54, 12.29], [1.737, 1.59, 8.268], [3.229, 9.982, 12.15], [8.158, 5.497, 6.061], [0.932, 2.723, 5.948], [3.029, 6.828, 6.268], [9.439, 4.708, 10.11], [3.376, 7.629, 14.766], [9.995, 9.21, 8.952], [9.693, 8.679, 10.432], [10.023, 3.45, 10.995], [6.322, 9.556, 6.466], [4.019, 7.942, 6.884], [8.679, 4.283, 8.739], [5.188, 5.326, 10.212], [2.494, 7.56, 13.442], [1.177, 5.092, 6.748], [6.14, 9.698, 8.083], [0.122, 8.522, 5.903], [1.682, 1.422, 13.077], [4.744, 5.787, 8.746], [5.435, 4.437, 6.13], [9.903, 0.354, 9.001], [0.396, 4.639, 13.665], [5.652, 0.36, 5.805], [0.051, 3.935, 6.526], [6.769, 2.856, 11.738], [9.838, 3.474, 7.921], [4.61, 5.073, 12.99], [8.956, 8.503, 7.939], [1.457, 0.364, 10.582], [1.699, 0.116, 12.185], [7.52, 2.318, 10.472], [4.578, 7.365, 8.32], [5.369, 8.294, 6.052], [9.338, 4.465, 5.572], [10.147, 8.331, 11.961], [8.583, 6.984, 5.661], [2.973, 9.179, 6.793], [0.822, 2.803, 10.237], [1.333, 9.26, 6.75], [5.412, 1.902, 7.967], [5.776, 7.196, 11.9], [9.041, 8.372, 6.317], [5.813, -0.011, 12.456], [1.845, 1.586, 6.649], [0.578, 9.507, 12.598], [5.596, 4.886, 7.693], [4.757, 5.999, 11.674], [5.789, 0.562, 8.952], [3.397, 1.702, 6.239], [3.012, 9.046, 15.497], [3.217, 5.222, 8.432], [0.969, 8.95, 8.307], [6.674, 5.241, 5.432], [6.73, 7.544, 22.744], [0.943, 3.522, 14.676], [10.686, 5.805, 23.118], [1.413, 5.923, 19.221], [5.382, 9.256, 16.352], [1.446, 2.067, 18.662], [2.628, 9.301, 23.165], [5.433, 9.293, 23.114], [2.946, 4.046, 21.341], [0.227, 4.057, 21.154], [0.327, 0.836, 16.598], [4.165, 0.208, 17.355], [2.628, 5.795, 23.159], [8.202, 0.547, 21.353], [6.728, 0.544, 22.741], [7.874, 9.298, 23.171], [0.484, 4.02, 19.07], [0.233, 0.548, 21.158], [4.418, 7.54, 17.37], [10.678, 2.308, 23.108], [2.952, 0.546, 21.35], [7.285, 8.843, 15.273], [5.483, 7.538, 21.156], [8.205, 7.551, 21.36], [1.294, 9.455, 16.485], [6.803, 3.403, 17.94], [4.5, 4.57, 17.204], [5.476, 4.043, 21.148], [2.622, 2.3, 23.16], [4.123, 9.294, 19.594], [3.17, 0.519, 19.004], [1.529, 10.0, 18.433], [1.18, 2.683, 16.452], [0.235, 7.562, 21.165], [1.902, 4.27, 17.474], [8.199, 4.052, 21.348], [4.066, 5.795, 21.631], [7.869, 2.297, 23.159], [9.317, 5.801, 21.644], [1.478, 4.05, 22.738], [2.842, 6.034, 17.692], [5.482, 0.54, 21.153], [1.358, 7.625, 17.364], [5.431, 5.789, 23.11], [5.486, 7.633, 19.033], [8.521, 0.613, 17.728], [10.444, 7.35, 18.906], [8.188, 5.038, 17.689], [5.427, 2.296, 23.107], [6.455, 9.005, 17.99], [3.154, 6.221, 15.547], [1.484, 7.551, 22.748], [1.479, 0.55, 22.742], [4.114, 5.902, 19.456], [4.068, 9.296, 21.636], [7.874, 5.794, 23.169], [9.312, 2.301, 21.634], [6.657, 5.914, 18.861], [10.684, 9.309, 23.129], [4.063, 2.297, 21.63], [4.297, 2.324, 19.307], [7.387, 5.596, 15.894], [9.664, 9.225, 19.475], [8.451, 0.036, 15.843], [9.557, 2.39, 19.607], [6.724, 4.045, 22.736], [10.21, 0.669, 18.795], [9.321, 9.301, 21.648], [2.953, 7.549, 21.353], [5.385, 4.249, 19.01], [9.188, 6.869, 17.411], [9.417, 5.564, 19.501], [9.853, 3.86, 17.38], [5.255, 3.176, 14.756], [8.917, 7.207, 15.279], [5.016, 7.807, 14.629], [10.002, 9.087, 15.726], [6.195, 0.582, 15.74], [10.254, 5.881, 14.35], [3.397, 2.956, 9.888], [4.963, 2.212, 16.685], [8.446, 1.227, 14.355], [6.876, 0.518, 19.247], [6.555, 1.848, 13.588], [5.311, 5.333, 15.208], [2.95, 2.189, 15.77], [6.692, 8.614, 13.068], [9.082, 2.137, 10.88], [10.037, 3.929, 12.506], [3.079, 3.018, 13.66]]}, "notes_on_the_results": {"known_limit": "Where our DFT code holds a lanthanide's 4f shell in the core, it uses pslibrary's PAW files with an added f projector. That projector was set by agreement with VASP, so a repeat in VASP isn't wholly independent. "}, "run_times": ["melt and quench of 2 cells with the learned potential PET-MAD, 64 runs (162 atoms): 2,286 to 7,151 s each on 4 vCPUs (AMD EPYC, Intel Xeon).", "r²SCAN relaxation in our DFT code, 127 runs (162 atoms): 120 to 1,140 s each on 16 vCPUs (AMD EPYC, Intel Xeon).", "HSE06 single point in our DFT code, 4 runs (162 atoms): 818 to 1,476 s each on 16 vCPUs (Intel Xeon)."]}